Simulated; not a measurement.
{"formula": "UGeSe4", "space_group": "P2/m", "property": "spin–orbit splittings at the band edges", "method": {"name": "r²SCAN with spin–orbit coupling", "program": "dft", "known_error": "In our tests on 11 semiconductors with no atom heavier than tellurium, r²SCAN's split-off energies were typically 5% under the measured ones (in Carrier and Wei, arXiv:cond-mat/0403409), while its gaps are usually too narrow, and its spin splittings have had only one test against measurement (Sakano et al., arXiv:1205.3005)."}, "notes": ["The bands, and so the gap, were made self-consistent with spin–orbit coupling, with no atom moved.", "The crystal has an inversion, which with time reversal keeps every level twofold, so no band's spins are split.", "Coordinates of k are in the reciprocal axes of the conventional cell.", "The remaining notes are on the crystal's structure and ground state.", "The ground state's two gaps alone don't show whether spin–orbit coupling has inverted the bands.", "With spin–orbit coupling a gap in r²SCAN+rVV10 is usually too narrow, unless the bands are inverted, so it needn't be nearer the real one than the gap without."], "caution": "Some of these results are doubtful; see the notes after them.", "values": {"r²SCAN_gap_without_the_coupling_eV": 0.35, "r²SCAN_gap_with_the_coupling_eV": 0.11, "valence_top_at": "near k = (0.5, 0.27, 0)", "conduction_bottom_at": "zone-boundary point k = (0.5, 0.5, 0.5)", "valence_spin_splitting_meV": 0, "valence_spin_splitting_coefficient_α_eV_Å": 0, "conduction_spin_splitting_meV": 0, "conduction_spin_splitting_coefficient_α_eV_Å": 0}, "structure": {"cell": {"a": 5.975, "b": 4.058, "c": 6.851, "beta": 89.93}, "sites": [["U", "1a", 0, 0, 0], ["Ge", "1f", 0, 0.5, 0.5], ["Se", "2m", 0.2425, 0, 0.3179], ["Se", "2n", 0.2462, 0.5, 0.8403]], "relaxed_in": "r²SCAN+rVV10", "starting_structure": "a calculated one from the Alexandria database"}, "ground_state": {"method": "r²SCAN+rVV10", "program": "dft", "energy_above_hull_meV_per_atom": 214, "magnetic_order": "none"}, "notes_on_the_results": {"notes": ["In so narrow a gap the coupling may have inverted the bands, which this calculation doesn't check.", "Without the coupling, the conduction edge at the zone-boundary point k = (0.5, 0.5, 0) has three levels within 222 meV. With it, the second pair of levels there lies 633 meV higher than the first, and the third 813 meV higher. The closest fit to one threefold level has a split-off energy of 705 meV. That doesn't count as a value, since they may be unrelated f levels of U.", "Without the coupling, the valence edge isn't a threefold level that lies clear of the other bands, so it gets no split-off energy.", "The remaining notes are on the crystal's structure and ground state.", "In r²SCAN+rVV10, a gap as narrow as this crystal's is often half the real one, or less."]}, "run_times": {"this_property": ["r²SCAN single point, 2 runs (6 atoms): 14 s (224 k-points) and 17 s (60 k-points) on 4 vCPUs (Intel Xeon).", "r²SCAN single point with band energies (6 atoms, 144 k-points, bands at 219 k-points): 11 s on 16 vCPUs (Intel Xeon).", "r²SCAN single point with band energies, 2 runs (6 atoms, 144 k-points): 19 s (bands at 61 k-points) and 24 s (bands at 15 k-points) on 4 vCPUs (Intel Xeon).", "r²SCAN+SOC single point with band energies (6 atoms, 90 k-points, with a search for the band edges over many further k-points): 15 s on 16 vCPUs (Intel Xeon).", "Together these used 12 vCPU-minutes."]}}